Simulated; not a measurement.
{"formula": "ZnAs2", "space_group": "P2_1/c", "property": "relaxed structure and ground state", "method": {"name": "vdW-DF-cx", "program": "VASP 6.6.1", "in_general": "The crystal is relaxed with density functional theory in VASP, a plane-wave PAW code, using vdW-DF-cx, a nonlocal van der Waals functional, with spin. DFT starts from a learned potential's guess (PET-MAD or PET-OMat) where that lies near the starting structure, and from the starting structure too where the guess goes far. A few collinear magnetic orders are tried wherever a moment survives, and the relaxation keeps the starting symmetry unless such an order lowers it. All this is at 0 K, for perfectly ordered crystals, without zero-point energy, spin–orbit coupling or a Hubbard U. VASP gives the energies, forces and stresses, and our own optimiser moves the atoms and the cell, with the stress corrected for the finite cutoff."}, "values": {"volume_Å3_per_atom": 23.12, "density_g_per_cm3": 5.15, "formation_energy_eV_per_atom": -0.099, "band_gap_eV": 0.27, "least_direct_gap_eV": 0.27, "magnetic_order": "none"}, "structure": {"cell": {"a": 9.246, "b": 7.67, "c": 8.014, "beta": 102.53}, "sites": [["Zn", "4e", 0.0807, 0.2494, 0.394], ["Zn", "4e", 0.3887, 0.6008, 0.2234], ["As", "4e", 0.0666, 0.7431, 0.8927], ["As", "4e", 0.2377, 0.5119, 0.4319], ["As", "4e", 0.2445, 0.5061, 0.9375], ["As", "4e", 0.3859, 0.576, 0.7192]], "relaxed_in": "vdW-DF-cx", "starting_structure": "a measured one from the Crystallography Open Database", "before_relaxation": {"space_group": "P2_1/c", "cell": {"a": 9.287, "b": 7.691, "c": 8.01, "beta": 102.28}, "sites": [["Zn", "4e", 0.0809, 0.2479, 0.3957], ["Zn", "4e", 0.3925, 0.5963, 0.2207], ["As", "4e", 0.0691, 0.7468, 0.8919], ["As", "4e", 0.2401, 0.513, 0.4345], ["As", "4e", 0.2414, 0.5082, 0.9368], ["As", "4e", 0.3803, 0.5776, 0.7226]]}}, "measured": ["Measured at an unlisted temperature: a = 9.287 Å, b = 7.691 Å, c = 8.010 Å and β = 102.28° (Fleet, Acta Crystallographica B 30, 122, 1974; COD 2106677). The relaxed volume is 0.8% smaller. In the measured cell, the relaxed fractional coordinates put every atom within 0.07 Å of its measured place."], "notes_on_the_results": {"notes": ["Relaxed ZnAs₂: space group P2_1/c, 24 atoms in the primitive cell, 23.12 Å³ per atom, 5.15 g/cm³", "Neighbours: Zn1 has 4 As (1 at 2.40, 1 at 2.41 and 2 at 2.46 Å) [ZnAs₄ tetrahedron]. Zn2 has 4 As at 2.44 to 2.50 Å [ZnAs₄ tetrahedron, angles 106 to 124°]. As1 has 2 Zn at 2.40 and 2.41 Å and 2 As at 2.43 Å. As2 has 2 As at 2.43 and 2.46 Å and 2 Zn at 2.46 and 2.49 Å. As3 has 2 As at 2.43 and 2.46 Å and 2 Zn at 2.46 and 2.50 Å. As4 has 2 Zn at 2.44 and 2.48 Å and 2 As at 2.46 Å.", "Formation energy: −0.099 eV per atom, from hcp Zn (space group P6_3/mmc) and grey As (space group R-3m).", "Magnetism: no moments survive from a start with parallel spins.", "Band gap (vdW-DF-cx): 0.27 eV, direct, at Γ."]}, "run_times": {"this_calculation": ["The learned potential PET-MAD, first guess at the structure, which DFT may not use (24 atoms): 23 s on 4 vCPUs (AMD EPYC).", "VASP, vdW-DF-cx single point, 3 runs (24 atoms): from 2.3 min (12 k-points, spin-polarised, light settings) to 5.6 min (40 k-points) on 32 vCPUs (AMD EPYC), summing to 13 min.", "The learned potential PET-OMat, finite-difference Hessian to precondition DFT's relaxation (24 atoms): 11 s on 4 vCPUs (AMD EPYC).", "VASP, vdW-DF-cx relaxation (24 atoms, 3×3×3 k-mesh, 3 steps): 8.1 min on 32 vCPUs (AMD EPYC).", "VASP, vdW-DF-cx single point with band energies (24 atoms, 40 k-points, bands at 104 k-points): 19 min on 32 vCPUs (AMD EPYC).", "Together these used 21 vCPU-hours."]}}